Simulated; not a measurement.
{"formula": "Ba2LaNbO6", "space_group": "C2/m", "property": "point defect", "of": {"defect": "O vacancy", "site": ["O", "4i", 0.2738, 0, 0.2012]}, "method": {"name": "HSE06 supercell at one k-point, with the atoms held where r²SCAN left them after a search in PBEsol, and corrected for its size, with a higher spin's energy counted from its closed shell's by a second code", "program": "VASP 6.6.1, with our DFT code for the band gap and the permittivities, our DFT code for the energy of a higher spin against its closed shell, and pydefect 0.10.1 for the correction", "known_error": "Seven anion vacancies' levels were 0.5 eV from measured ones on average. None of those checks against measurement had a state whose energy was counted from its closed shell's by a second code, as one is here."}, "notes": ["In such a compound of Nb, HSE06's gap may be too wide as well as too narrow, and the levels' depths err with it.", "The remaining notes are on the crystal's structure and ground state.", "In a wide-gap oxide of Ti, V, Nb, Ta, Mo or W, the gap in r²SCAN is typically 0 to 15% below the measured edge of absorption, by our tests."], "caution": "Some of these results are doubtful; see the notes after them.", "structure": {"cell": {"a": 10.529, "b": 6.092, "c": 6.171, "beta": 125.13}, "sites": [["Ba", "4i", 0.2478, 0, 0.7407], ["La", "2a", 0, 0, 0], ["Nb", "2d", 0, 0.5, 0.5], ["O", "4i", 0.2738, 0, 0.2012], ["O", "8j", 0.0402, 0.2687, 0.3152]], "relaxed_in": "r²SCAN", "starting_structure": "a measured one from the Crystallography Open Database"}, "values": {"host_band_gap_eV": 4.58, "stable_charges": [2, 1, 0], "further_charges_may_be_stable": true, "transition_levels": [{"charges": "+2/+1", "above_valence_band_eV": 3.75, "below_conduction_band_eV": 0.83}, {"charges": "+1/0", "above_valence_band_eV": 4.31, "below_conduction_band_eV": 0.27}]}, "ground_state": {"method": "r²SCAN", "program": "our DFT code", "energy_above_hull_meV_per_atom": 0, "magnetic_order": "none"}, "notes_on_the_results": {"notes": ["Charges from +2 to 0 were calculated, in a supercell of 60 atoms whose images lie 10.5 Å apart. There, at one mean-value k-point, away from Γ, VASP relaxed eight defect structures with PBEsol, and then, with r²SCAN, the best at each charge that the defect held. A relaxation stops, often at its first step in the second functional, once it is predicted to gain under 4 meV more in the first or 8 meV in the second, and that gain is counted. One that runs out of steps may have up to 50 meV left. The size correction (after Kumagai and Oba) uses a static permittivity of 35 to 61 by axis. Of two sites it is on the one that is lowest at a charge of +2, by 0.02 eV in PBEsol. Its other charges were started only there, and on another site its levels may differ.", "VASP then ran HSE06 on three of the defect's structures and on the perfect cell, with the atoms held. Those are the states that were stable in r²SCAN or might become so, and the hybrid hasn't tested any other charge. The valence-band top is the perfect cell's highest level, moved by r²SCAN's step from its k-point to the true top, and the gap of 4.6 eV is HSE06's by our DFT code.", "As the Fermi level rises through the gap, the defect's charge goes from +2 to +1, then 0. (+2/+1) lies 3.75 eV above the valence-band top and 0.83 eV below the conduction-band bottom. (+1/0) lies 4.31 eV above the valence-band top and 0.27 eV below the conduction-band bottom. No negative state was found to be stable in the gap.", "Counting from the valence-band top, the study from r²SCAN's energies, in the same gap, has (+2/+1) at 3.73 eV; (+1/0) at 4.33 eV.", "At a charge of +2, its nearest Nb (at first 2.00 Å away) moves about 0.1 Å outwards, and its nearest La (at first 2.39 Å away) moves by under 0.05 Å on average. At a charge of +1, with one unpaired electron and 49% of the atoms' spin on one Nb and one La, its nearest Nb (at first 2.00 Å away) moves about 0.1 Å outwards, and its nearest La (at first 2.39 Å away) moves about 0.05 Å outwards. At a charge of 0, with two unpaired electrons and 49% of the atoms' spin on one Nb, its nearest Nb (at first 2.00 Å away) moves by under 0.05 Å on average, and its nearest La (at first 2.39 Å away) moves about 0.05 Å outwards.", "Where a closed shell's last filled and first empty orbitals lay close in energy and were at least partly localised, our DFT code relaxed it in r²SCAN both without spin and as a triplet. For the charge of 0, where they lay 0.54 eV apart, the triplet was then relaxed in VASP too, and there it lies 0.01 eV lower than the closed shell, and so takes its place. So the spin at 0 is unsure in r²SCAN. Our DFT code then ran HSE06 on both spins, each held at its own structure in r²SCAN. The higher spin's energy is VASP's for the closed shell plus our DFT code's difference, and its atoms' spins are our DFT code's, by Hirshfeld's partition. In HSE06 the triplet at 0 is 0.04 eV lower than the closed shell, and takes its place. That is too near for HSE06 to settle the spin. No state with opposed spins and no net moment was sought.", "No run was made at a negative charge, since the search stops where PBEsol shows no level of the defect's own for more electrons, so such a state isn't ruled out.", "Each charge's spin was chosen at a k-point that splits degenerate levels, and in PBEsol unless another came close there or a triplet was run as above, so a higher one may be the true one."]}, "run_times": {"this_property": ["Our DFT code, r²SCAN single point (10 atoms, 60 k-points): 10 s on 4 vCPUs (Intel Xeon).", "Our DFT code, HSE06 single point with band energies (10 atoms, 3×3×3 k-mesh, bands at 6 k-points): 24 s on 16 vCPUs (AMD EPYC).", "Our DFT code, r²SCAN single point with band energies (10 atoms, 5×5×5 k-mesh, bands at 4 k-points): 19 s on 4 vCPUs (Intel Xeon).", "Our DFT code, r²SCAN DFPT Γ-point phonons, permittivity and Born charges with their ground state (10 atoms, 60 k-points, further k-points of its own for the field's response): 18 s on 16 vCPUs (AMD EPYC).", "pydefect, finite-size charge corrections, 9 runs: 2 to 3 s each on 4 vCPUs (Intel Xeon), summing to 20 s.", "Our DFT code, r²SCAN relaxation of a supercell's atoms, to compare its spins, 2 runs (59 atoms, 1 k-point): 3.0 min (4 steps) and 12 min (spin-polarised, 8 steps) on 4 vCPUs (Intel Xeon).", "Our DFT code, HSE06 single point of a supercell, to compare its spins, 2 runs (59 atoms, 1 k-point): 2.0 min and 7.2 min (spin-polarised) on 4 vCPUs (Intel Xeon).", "Its runs, timed or not, include those on the perfect crystal, and the semilocal search for the defect's structures."]}}